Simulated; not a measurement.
{"material": "amorphous B₅₈H₂₂Si₂₀ at 1.544 g/cm³", "family": "covalent amorphous films", "design": {"base": "B", "second": "Si", "second_percent": 20, "third": "H", "third_percent": 22, "fourth": null, "fourth_percent": 0, "packing": 70}, "nominal_atomic_percent": {"B": 58.0, "H": 22.0, "Si": 20.0}, "method": "One cell of this glass, which learned potentials quenched from the melt and DFT then relaxed. One cell's values scatter about the glass's. Springs hindered gas molecules from forming while it was hot, and where there is Si they also hinder any O from bonding to C or H. The density is an input. So fast a quench leaves far more dangling bonds than a real film has, and the composition may really crystallise or unmix. VASP then calculated the cells in r²SCAN+rVV10 at one k-point, without spin. A cell counts as relaxed if no force is over 0.15 eV/Å. A learned potential proposes how the ions follow a strain or a field, and directions in which it slides are pinned. That can leave one cell's modulus a fifth too high. The moduli are Voigt's averages, an upper bound. Neighbours are counted within 0.4 Å of the sum of their covalent radii but not across four-membered rings, and their means are over the atoms other than hydrogen. The mean bond length averages each kind of bond's median, and leaves out bonds to hydrogen. The formation energy is from the elements' crystals and molecules, whose runs had their own cutoff and k-meshes, with no correction. The electrons' responses are plain r²SCAN's. The spectrum is of independent electrons on a finer mesh, with the empty bands raised by HSE06's shift. The index is at 633 nm, from ε∞ in a finite field, with that spectrum's dispersion. A defect's absorption can pull a cell's index below √ε∞.", "check_against_measurements": {"summary": "Against measurements on deposited films, at their measured densities, this method's mean error, and its root-mean-square error in a change, were: Young's modulus 15% high and 31% (9 cases, and 4 with no value); index 31% high and 76% (10 cases, and 7 with no value); dielectric constant κ 4% low and 23% (13 cases, and 1 with no value). Over amorphous materials of all sorts, they were 1% high and 2% for 50 bond lengths, and 1% high and 13% for 53 coordination numbers. The index did no better than predicting no change. No formation energy or thermal conductivity was compared.", "properties": {"Young's modulus": {"bar": "missed, with an error in a change of 31%, against a bar of 22% and 143% for predicting no change", "least_change_taken_as_resolved": "37%"}, "dielectric constant κ": {"bar": "missed, with an error in a change of 23%, against a bar of 15% and 40% for predicting no change", "least_change_taken_as_resolved": "27%"}, "mean bond length": {"bar": "missed, with an error in a change of 2.7% among films, against a bar of 2% and 22% for predicting no change", "least_change_taken_as_resolved": "4%"}, "mean coordination number": {"bar": "missed, with an error in a change of 13% (15% among films), against a bar of 10% and 69% for predicting no change", "least_change_taken_as_resolved": "17%"}}, "failed": {"refractive index": "an error in a change of 76%, against a bar of 3.5% and 18% for predicting no change"}}, "atoms_in_the_cell": {"B": 68, "H": 26, "Si": 24}, "density_g_per_cm3": 1.544, "mean_coordination": 5.424, "mean_bond_length_angstrom": 1.901, "formation_energy_ev_per_atom": 0.176, "pressure_gpa": -1.489, "hse06_gap_between_levels_at_gamma_ev": 0.666, "failures": ["It gave no elastic constants. They came out unstable, which this method's noise can cause.", "It gave no response to a field. Its ε∞ was very uneven or far too large, as a level in the gap can make it, and is left out."], "structure_from_the_learned_potential": {"cubic_cell_side_angstrom": 11.557, "positions_angstrom": {"B": [[6.411, 0.449, 1.523], [4.608, 7.511, 0.978], [11.036, 1.481, 2.367], [9.141, 4.396, 7.296], [6.294, 5.288, 1.744], [8.456, 5.7, 4.533], [10.678, 3.16, 3.219], [5.163, 6.506, 2.474], [8.248, 10.12, 3.482], [2.348, 6.319, 0.468], [2.221, 4.598, 0.842], [5.326, 3.934, 1.086], [0.731, 3.745, 0.88], [9.622, 7.425, 0.115], [10.887, 8.147, 9.15], [11.22, 7.418, 0.911], [7.69, 9.669, 6.277], [2.276, 5.79, 2.143], [3.634, 3.699, 0.468], [4.78, 5.766, 10.201], [3.198, 5.095, 10.878], [0.913, 6.972, 11.368], [5.042, 4.643, 2.74], [9.304, 2.256, 2.722], [8.57, 2.557, 1.17], [9.139, 4.953, 5.766], [11.263, 4.433, 2.186], [0.724, 1.995, 0.963], [6.136, 0.772, 11.332], [11.275, 9.397, 10.325], [8.297, 7.449, 4.554], [8.953, 10.209, 5.114], [4.406, 8.732, 8.544], [10.505, 7.852, 5.967], [3.359, 4.141, 2.206], [6.215, 9.267, 5.326], [0.637, 8.676, 0.084], [3.674, 5.628, 3.179], [10.916, 1.086, 0.487], [5.463, 7.084, 11.064], [4.214, 9.779, 9.99], [7.252, 10.665, 4.87], [5.507, 10.9, 0.601], [9.525, 1.114, 1.477], [6.633, 7.957, 4.197], [7.19, 10.923, 0.253], [4.821, 4.25, 10.936], [7.576, 4.772, 6.116], [7.908, 8.447, 3.078], [6.559, 9.596, 3.627], [8.994, 8.559, 5.766], [10.802, 6.111, 11.354], [9.457, 1.772, 11.434], [0.623, 2.895, 2.439], [7.279, 7.987, 5.906], [3.432, 7.064, 2.217], [6.229, 6.822, 0.973], [10.498, 8.95, 0.352], [11.093, 2.789, 11.21], [9.353, 3.551, 0.005], [10.726, 4.505, 0.473], [9.832, 6.903, 9.962], [9.512, 3.935, 1.893], [3.712, 6.865, 11.028], [6.208, 5.312, 11.441], [9.667, 8.636, 10.367], [0.925, 8.16, 9.994], [9.343, 8.838, 4.036]], "H": [[4.426, 9.276, 7.491], [9.548, 3.301, 7.557], [11.432, 10.516, 9.97], [2.487, 4.864, 9.938], [9.705, 5.21, 4.607], [11.383, 0.565, 3.075], [5.747, 2.05, 8.729], [11.217, 0.053, 0.014], [7.603, 10.124, 7.379], [9.791, 11.009, 5.404], [3.531, 5.639, 4.362], [10.624, 3.294, 4.403], [5.019, 3.36, 10.157], [3.098, 8.014, 2.863], [10.112, 9.8, 1.101], [6.877, 3.841, 5.854], [8.584, 2.018, 3.645], [10.866, 6.812, 6.4], [5.724, 7.123, 3.652], [11.493, 2.807, 10.087], [10.787, 8.441, 7.982], [5.494, 4.047, 3.667], [5.105, 9.441, 5.708], [6.857, 0.232, 4.967], [3.382, 2.583, 0.155], [10.129, 4.992, 6.633]], "Si": [[2.494, 2.465, 2.988], [4.138, 9.391, 0.493], [0.322, 6.411, 2.589], [3.07, 0.198, 3.123], [8.197, 5.248, 2.58], [6.697, 2.3, 9.839], [4.169, 0.099, 10.761], [6.989, 6.452, 7.142], [8.023, 9.799, 10.242], [0.218, 6.25, 9.497], [8.181, 0.589, 10.287], [6.589, 2.383, 1.116], [7.796, 4.37, 10.467], [1.86, 9.881, 1.08], [8.089, 7.33, 1.426], [5.187, 6.806, 8.541], [2.318, 0.624, 0.768], [8.337, 11.243, 1.912], [1.364, 10.036, 3.298], [5.22, 10.8, 2.64], [5.964, 8.739, 9.915], [2.899, 8.233, 9.791], [8.575, 5.78, 8.765], [11.352, 8.349, 4.135]]}}, "structure_relaxed_by_dft": {"cubic_cell_side_angstrom": 11.557, "positions_angstrom": {"B": [[6.427, 0.395, 1.484], [4.444, 7.465, 0.929], [11.028, 1.518, 2.368], [9.045, 4.429, 7.272], [6.284, 5.213, 1.796], [8.413, 5.713, 4.519], [10.594, 3.169, 3.216], [5.134, 6.42, 2.526], [8.236, 10.111, 3.466], [2.482, 6.454, 0.517], [2.251, 4.69, 0.932], [5.245, 3.861, 1.132], [0.74, 3.86, 0.969], [9.626, 7.437, 0.093], [10.9, 8.15, 9.111], [11.24, 7.438, 0.91], [7.653, 9.668, 6.269], [2.213, 5.956, 2.162], [3.569, 3.724, 0.424], [4.815, 5.782, 10.215], [3.238, 5.121, 10.867], [0.961, 7.024, 11.341], [5.047, 4.561, 2.791], [9.305, 2.22, 2.721], [8.567, 2.506, 1.135], [9.214, 4.983, 5.725], [11.244, 4.475, 2.247], [0.707, 2.056, 0.985], [6.14, 0.691, 11.306], [11.282, 9.424, 10.275], [8.306, 7.444, 4.545], [8.93, 10.207, 5.109], [4.517, 8.749, 8.544], [10.476, 7.867, 6.178], [3.476, 4.037, 2.153], [6.189, 9.259, 5.302], [0.649, 8.717, 0.041], [3.648, 5.547, 3.189], [10.96, 1.144, 0.457], [5.473, 7.137, 11.14], [4.193, 9.773, 10.006], [7.232, 10.654, 4.849], [5.52, 10.817, 0.583], [9.521, 1.095, 1.442], [6.653, 7.955, 4.198], [7.194, 10.875, 0.229], [4.821, 4.249, 10.955], [7.618, 4.777, 6.029], [7.91, 8.439, 3.061], [6.559, 9.58, 3.602], [8.975, 8.556, 5.786], [10.846, 6.122, 11.329], [9.447, 1.744, 11.423], [0.608, 2.977, 2.475], [7.259, 7.981, 5.891], [3.454, 7.083, 2.356], [6.203, 6.74, 1.019], [10.506, 8.966, 0.304], [11.126, 2.844, 11.236], [9.379, 3.571, 0.023], [10.729, 4.527, 0.451], [9.847, 6.906, 9.93], [9.488, 3.919, 1.921], [3.728, 6.876, 10.94], [6.193, 5.272, 11.497], [9.688, 8.646, 10.327], [0.934, 8.168, 9.938], [9.331, 8.847, 4.037]], "H": [[4.612, 9.383, 7.547], [9.435, 3.327, 7.54], [11.416, 10.549, 9.911], [2.516, 4.847, 9.955], [9.779, 5.336, 4.636], [11.406, 0.605, 3.069], [5.751, 2.08, 8.71], [11.283, 0.114, 11.534], [7.557, 10.127, 7.37], [9.751, 11.017, 5.418], [3.454, 5.511, 4.367], [10.562, 3.346, 4.404], [5.007, 3.365, 10.17], [3.199, 8.053, 3.056], [10.091, 9.829, 1.053], [7.009, 3.804, 5.692], [8.571, 1.913, 3.615], [10.774, 6.822, 6.665], [5.731, 7.079, 3.634], [11.54, 2.869, 10.117], [10.78, 8.5, 7.938], [5.468, 3.947, 3.722], [5.063, 9.41, 5.656], [6.846, 0.226, 4.934], [3.246, 2.645, 0.032], [10.126, 5.005, 6.676]], "Si": [[2.475, 2.461, 2.953], [4.059, 9.403, 0.57], [0.285, 6.46, 2.63], [3.088, 0.19, 3.162], [8.175, 5.262, 2.562], [6.691, 2.256, 9.847], [4.154, 0.083, 10.781], [6.91, 6.403, 7.041], [8.073, 9.821, 10.169], [0.249, 6.217, 9.421], [8.225, 0.596, 10.203], [6.574, 2.341, 1.069], [7.8, 4.368, 10.511], [1.811, 9.925, 1.107], [8.116, 7.302, 1.438], [5.193, 6.769, 8.501], [2.327, 0.676, 0.822], [8.406, 11.15, 1.831], [1.45, 9.854, 3.368], [5.246, 10.784, 2.633], [6.017, 8.719, 9.931], [2.905, 8.227, 9.662], [8.542, 5.758, 8.777], [11.319, 8.253, 4.27]]}}, "run_times": ["melt and quenches on learned NEPs in LAMMPS, and an anneal on PET-MAD-S 1.6, 6 runs (117 to 120 atoms): 5,787 to 5,984 s each on 4 vCPUs (AMD EPYC).", "r²SCAN+rVV10 relaxation in VASP, 4 runs (117 to 120 atoms): 943 to 2,222 s each on 16 vCPUs (AMD EPYC).", "r²SCAN response to a field in VASP, 2 runs (118 to 120 atoms): 520 to 814 s each on 16 vCPUs (AMD EPYC, Intel Xeon).", "r²SCAN response to a field in VASP (again, by damped steps, as the Born charges had missed their sum rule), 2 runs (118 to 120 atoms): 1,936 to 5,952 s each on 16 vCPUs (AMD EPYC, Intel Xeon).", "r²SCAN+rVV10 force constants in VASP, 2 runs (118 to 120 atoms): 591 to 721 s each on 16 vCPUs (Intel Xeon).", "r²SCAN+rVV10 elastic constants in VASP, with no result: 1,332 s on 16 vCPUs (AMD EPYC).", "HSE06 levels in VASP, 2 runs (118 to 120 atoms): 74 to 102 s each on 16 vCPUs (AMD EPYC).", "r²SCAN optical spectrum in VASP, 2 runs (118 to 120 atoms): 256 to 321 s each on 16 vCPUs (AMD EPYC, Intel Xeon).", "r²SCAN+rVV10 elastic constants in VASP, 2 runs (120 atoms): 714 to 1,503 s each on 16 vCPUs (AMD EPYC, Intel Xeon)."]}